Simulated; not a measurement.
{"material": "Si₀.₈₇₅Sn₀.₁₂₅/Si₀.₅₃₁₂₅Ge₀.₄₆₈₇₅ on Si₀.₅Ge₀.₅(001)", "family": "junctions of silicon, germanium and tin", "design": {"substrate": "Si0.5Ge0.5", "face": "001", "first": "Si0.875Sn0.125", "second": "Si0.53125Ge0.46875"}, "junction": "Si₀.₈₇₅Sn₀.₁₂₅/Si₀.₅₃₁₂₅Ge₀.₄₆₈₇₅ on Si₀.₅Ge₀.₅(001)", "substrate": "Si0.5Ge0.5", "face": "001", "method": "VASP. Each layer is strained to the substrate's lattice and relaxed in r²SCAN+rVV10. Its band edges are HSE06's, plus the shift that spin–orbit coupling gives the valence edge in r²SCAN. A superlattice of the two, relaxed in r²SCAN, lines them up. An alloy's conduction edge is the centre of its lowest unfolded valley. Its valence edge comes from the centre of its cell's three top levels, split again by the standard three-band formula, with its parents' calculated splitting under this strain and the cell's own strength of spin–orbit coupling.", "check_against_measurements": {"summary": "Against 19 measured junctions on (001), the barrier for holes missed by 0.10 eV on average, which passed narrowly. Most were measured by only one laboratory each, 17 have pure silicon as one side, and only three differ in tin, by up to 10%. The four barriers for electrons all join silicon to alloys with at most 35% germanium, so those in germanium-rich or tin alloys are unchecked, as are junctions of germanium with its tin alloys, the (110) face and the gaps.", "properties": {"barrier for holes": {"bar": "met", "least_change_taken_as_resolved": "0.2 eV"}, "barrier for electrons": {"bar": "missed, with only four measured junctions against the six needed, though those were 0.05 eV off on average", "least_change_taken_as_resolved": "0.2 eV"}}}, "limits": "The atoms are at rest and the interfaces abrupt. Each layer is taken as coherent and uniform, whether or not it could be grown so. This method's gaps are mostly too small, by up to about 0.3 eV in cubic III–V compounds, 0.5 in cubic II–VI ones and 0.9 in ZnO, so it can close a narrow gap that is really open. Against the centre of the top levels in cells of 256 atoms, in r²SCAN without spin–orbit coupling, an alloy's valence edge was mostly within 0.04 eV, but up to 0.12 too low in alloys of very unlike anions, whose highest, partly localised level lay up to 0.18 above it. The small cell also mixes the valleys, so the conduction edge can lie 0.3 eV above the cell's lowest level, and is then uncertain by about 0.1.", "definition": "A barrier is the step in energy that a carrier meets in passing from the first layer into the second, as the mean of the superlattice's two interfaces. For electrons it is the second layer's conduction edge less the first's, and for holes the first layer's valence edge less the second's.", "barriers_eV": {"HSE06": {"electrons": 0.125, "holes": -0.028}, "HSE06 with spin–orbit coupling": {"electrons": 0.125, "holes": -0.013}}, "alignment_as_calculated": "of type II, with electrons in the first layer and holes in the second, whose edges lie 0.83 eV apart, though its smaller barrier is near enough to zero for the method's error to change the type", "first_layer": {"material": "Si0.875Sn0.125", "cell": "one special quasirandom structure of 32 atoms", "unstrained_a_by_Vegards_law_A": 5.569, "mean_strain_in_plane_percent": -0.5, "strain_along_growth_axis_percent": 0.27, "mean_tensile_stress_in_plane_GPa": -0.7, "mean_bond_lengths_A": {"Si–Si": 2.368, "Si–Sn": 2.531, "Sn–Sn": 2.689}, "band_gap_eV": {"HSE06": 0.91, "HSE06 with spin–orbit coupling": 0.844}, "HSE06_valleys_above_conduction_edge_eV": {"Δ": [0.0, 0.0, 0.0], "X": [0.04, 0.09, 0.03], "L": [0.81, 0.79, 0.81, 0.79], "Γ": [1.76]}, "splitting_of_top_two_valence_bands_from_its_parents_under_this_strain_eV": 0.041, "small_cells_own_highest_level_above_the_valence_edge_eV": 0.067, "structure_before_relaxing": {"cell_A": [[7.836, 0.0, 0.0], [0.0, 7.836, 0.0], [0.0, 0.0, 11.191]], "symbols": ["Si", "Si", "Si", "Si", "Si", "Si", "Si", "Si", "Si", "Si", "Si", "Si", "Si", "Si", "Si", "Si", "Si", "Si", "Si", "Sn", "Si", "Sn", "Si", "Sn", "Si", "Si", "Si", "Si", "Si", "Si", "Sn", "Si"], "positions_A": [[0.0, 0.0, 0.699], [1.959, 0.0, 2.098], [1.959, 1.959, 3.497], [0.0, 1.959, 4.896], [0.0, 0.0, 6.295], [1.959, 0.0, 7.694], [1.959, 1.959, 9.093], [0.0, 1.959, 10.491], [0.0, 3.918, 0.699], [1.959, 3.918, 2.098], [1.959, 5.877, 3.497], [0.0, 5.877, 4.896], [0.0, 3.918, 6.295], [1.959, 3.918, 7.694], [1.959, 5.877, 9.093], [0.0, 5.877, 10.491], [3.918, 0.0, 0.699], [5.877, 0.0, 2.098], [5.877, 1.959, 3.497], [3.918, 1.959, 4.896], [3.918, 0.0, 6.295], [5.877, 0.0, 7.694], [5.877, 1.959, 9.093], [3.918, 1.959, 10.491], [3.918, 3.918, 0.699], [5.877, 3.918, 2.098], [5.877, 5.877, 3.497], [3.918, 5.877, 4.896], [3.918, 3.918, 6.295], [5.877, 3.918, 7.694], [5.877, 5.877, 9.093], [3.918, 5.877, 10.491]]}, "structure_after_relaxing": {"cell_A": [[7.836, 0.0, 0.0], [0.0, 7.836, 0.0], [0.0, 0.0, 11.168]], "symbols": ["Si", "Si", "Si", "Si", "Si", "Si", "Si", "Si", "Si", "Si", "Si", "Si", "Si", "Si", "Si", "Si", "Si", "Si", "Si", "Sn", "Si", "Sn", "Si", "Sn", "Si", "Si", "Si", "Si", "Si", "Si", "Sn", "Si"], "positions_A": [[0.022, 0.004, 0.698], [1.922, -0.017, 2.123], [1.844, 1.973, 3.37], [0.039, 1.975, 4.827], [0.133, -0.009, 6.123], [1.907, -0.042, 7.674], [1.849, 1.957, 8.968], [0.031, 1.986, 10.481], [0.042, 3.927, 0.721], [1.923, 3.931, 2.121], [1.938, 5.852, 3.49], [0.022, 5.857, 4.851], [0.027, 3.925, 6.224], [1.924, 3.952, 7.681], [1.929, 5.873, 9.11], [0.132, 5.87, 10.598], [3.898, -0.084, 0.828], [5.916, -0.038, 2.096], [5.993, 1.956, 3.394], [3.886, 1.971, 4.837], [3.77, -0.116, 6.258], [5.91, 0.066, 7.575], [6.004, 2.085, 9.06], [3.905, 1.978, 10.483], [3.884, 4.008, 0.85], [5.917, 3.953, 2.098], [5.899, 5.875, 3.518], [3.896, 5.845, 4.865], [3.904, 4.008, 6.358], [5.922, 3.869, 7.58], [5.879, 5.777, 9.222], [3.769, 5.866, 10.614]]}}, "second_layer": {"material": "Si0.53125Ge0.46875", "cell": "one special quasirandom structure of 32 atoms", "unstrained_a_by_Vegards_law_A": 5.534, "mean_strain_in_plane_percent": 0.13, "strain_along_growth_axis_percent": -0.35, "mean_tensile_stress_in_plane_GPa": 0.5, "mean_bond_lengths_A": {"Ge–Ge": 2.438, "Si–Ge": 2.398, "Si–Si": 2.36}, "band_gap_eV": {"HSE06": 1.006, "HSE06 with spin–orbit coupling": 0.955}, "HSE06_valleys_above_conduction_edge_eV": {"Δ": [0.08, 0.08, 0.0], "X": [0.2, 0.21, 0.13], "L": [0.5, 0.52, 0.52, 0.51], "Γ": [1.58]}, "splitting_of_top_two_valence_bands_from_its_parents_under_this_strain_eV": 0.011, "small_cells_own_highest_level_above_the_valence_edge_eV": -0.0, "structure_before_relaxing": {"cell_A": [[7.836, 0.0, 0.0], [0.0, 7.836, 0.0], [0.0, 0.0, 11.055]], "symbols": ["Ge", "Si", "Si", "Ge", "Ge", "Si", "Ge", "Si", "Ge", "Si", "Si", "Si", "Si", "Si", "Ge", "Ge", "Si", "Ge", "Si", "Si", "Si", "Ge", "Ge", "Ge", "Si", "Ge", "Si", "Ge", "Si", "Ge", "Ge", "Si"], "positions_A": [[0.0, 0.0, 0.691], [1.959, 0.0, 2.073], [1.959, 1.959, 3.455], [0.0, 1.959, 4.836], [0.0, 0.0, 6.218], [1.959, 0.0, 7.6], [1.959, 1.959, 8.982], [0.0, 1.959, 10.364], [0.0, 3.918, 0.691], [1.959, 3.918, 2.073], [1.959, 5.877, 3.455], [0.0, 5.877, 4.836], [0.0, 3.918, 6.218], [1.959, 3.918, 7.6], [1.959, 5.877, 8.982], [0.0, 5.877, 10.364], [3.918, 0.0, 0.691], [5.877, 0.0, 2.073], [5.877, 1.959, 3.455], [3.918, 1.959, 4.836], [3.918, 0.0, 6.218], [5.877, 0.0, 7.6], [5.877, 1.959, 8.982], [3.918, 1.959, 10.364], [3.918, 3.918, 0.691], [5.877, 3.918, 2.073], [5.877, 5.877, 3.455], [3.918, 5.877, 4.836], [3.918, 3.918, 6.218], [5.877, 3.918, 7.6], [5.877, 5.877, 8.982], [3.918, 5.877, 10.364]]}, "structure_after_relaxing": {"cell_A": [[7.836, 0.0, 0.0], [0.0, 7.836, 0.0], [0.0, 0.0, 11.029]], "symbols": ["Ge", "Si", "Si", "Ge", "Ge", "Si", "Ge", "Si", "Ge", "Si", "Si", "Si", "Si", "Si", "Ge", "Ge", "Si", "Ge", "Si", "Si", "Si", "Ge", "Ge", "Ge", "Si", "Ge", "Si", "Ge", "Si", "Ge", "Ge", "Si"], "positions_A": [[0.031, 0.03, 0.712], [1.985, -0.001, 2.1], [1.999, 1.962, 3.426], [0.015, 1.985, 4.791], [0.03, -0.03, 6.18], [1.987, 0.001, 7.555], [1.94, 1.963, 8.926], [0.017, 1.959, 10.34], [0.031, 3.889, 0.712], [1.989, 3.918, 2.094], [1.943, 5.873, 3.427], [0.015, 5.851, 4.792], [0.029, 3.946, 6.18], [1.963, 3.918, 7.534], [2.002, 5.874, 8.926], [0.017, 5.878, 10.338], [3.888, -0.028, 0.713], [5.851, -0.001, 2.102], [5.839, 1.962, 3.478], [3.904, 1.96, 4.825], [3.889, 0.028, 6.182], [5.847, 0.001, 7.557], [5.895, 1.964, 8.985], [3.9, 1.963, 10.388], [3.888, 3.946, 0.712], [5.846, 3.918, 2.095], [5.893, 5.872, 3.478], [3.903, 5.877, 4.827], [3.89, 3.891, 6.182], [5.873, 3.918, 7.536], [5.835, 5.873, 8.985], [3.9, 5.874, 10.388]]}}, "superlattice_before_relaxing": {"cell_A": [[7.836, 0.0, 0.0], [0.0, 7.836, 0.0], [0.0, 0.0, 33.296]], "symbols": ["Si", "Si", "Si", "Si", "Si", "Si", "Si", "Si", "Si", "Si", "Si", "Si", "Si", "Si", "Si", "Si", "Si", "Si", "Si", "Sn", "Si", "Sn", "Si", "Sn", "Si", "Si", "Si", "Si", "Si", "Si", "Sn", "Si", "Si", "Si", "Si", "Si", "Si", "Si", "Si", "Si", "Si", "Si", "Si", "Sn", "Si", "Si", "Si", "Si", "Ge", "Si", "Si", "Ge", "Ge", "Si", "Ge", "Si", "Ge", "Si", "Si", "Si", "Si", "Si", "Ge", "Ge", "Si", "Ge", "Si", "Si", "Si", "Ge", "Ge", "Ge", "Si", "Ge", "Si", "Ge", "Si", "Ge", "Ge", "Si", "Ge", "Si", "Si", "Ge", "Ge", "Si", "Si", "Si", "Si", "Ge", "Si", "Si", "Si", "Ge", "Si", "Ge"], "positions_A": [[0.022, 0.004, 0.698], [1.922, 7.819, 2.123], [1.844, 1.973, 3.37], [0.039, 1.975, 4.827], [0.133, 7.827, 6.123], [1.907, 7.795, 7.674], [1.849, 1.957, 8.968], [0.031, 1.986, 10.481], [0.042, 3.927, 0.721], [1.923, 3.931, 2.121], [1.938, 5.852, 3.49], [0.022, 5.857, 4.851], [0.027, 3.925, 6.224], [1.924, 3.952, 7.681], [1.929, 5.873, 9.11], [0.132, 5.87, 10.598], [3.898, 7.752, 0.828], [5.916, 7.798, 2.096], [5.993, 1.956, 3.394], [3.886, 1.971, 4.837], [3.77, 7.721, 6.258], [5.91, 0.066, 7.575], [6.004, 2.085, 9.06], [3.905, 1.978, 10.483], [3.884, 4.008, 0.85], [5.917, 3.953, 2.098], [5.899, 5.875, 3.518], [3.896, 5.845, 4.865], [3.904, 4.008, 6.358], [5.922, 3.869, 7.58], [5.879, 5.777, 9.222], [3.769, 5.866, 10.614], [0.022, 0.004, 11.867], [1.922, 7.819, 13.291], [1.844, 1.973, 14.538], [0.039, 1.975, 15.995], [0.042, 3.927, 11.889], [1.923, 3.931, 13.289], [1.938, 5.852, 14.658], [0.022, 5.857, 16.019], [3.898, 7.752, 11.996], [5.916, 7.798, 13.264], [5.993, 1.956, 14.563], [3.886, 1.971, 16.005], [3.884, 4.008, 12.019], [5.917, 3.953, 13.266], [5.899, 5.875, 14.686], [3.896, 5.845, 16.034], [0.031, 0.03, 17.465], [1.985, 7.835, 18.853], [1.999, 1.962, 20.179], [0.015, 1.985, 21.544], [0.03, 7.807, 22.933], [1.987, 0.001, 24.308], [1.94, 1.963, 25.679], [0.017, 1.959, 27.093], [0.031, 3.889, 17.465], [1.989, 3.918, 18.847], [1.943, 5.873, 20.179], [0.015, 5.851, 21.545], [0.029, 3.946, 22.933], [1.963, 3.918, 24.287], [2.002, 5.874, 25.678], [0.017, 5.878, 27.091], [3.888, 7.808, 17.466], [5.851, 7.835, 18.854], [5.839, 1.962, 20.23], [3.904, 1.96, 21.578], [3.889, 0.028, 22.935], [5.847, 0.001, 24.31], [5.895, 1.964, 25.738], [3.9, 1.963, 27.141], [3.888, 3.946, 17.465], [5.846, 3.918, 18.848], [5.893, 5.872, 20.231], [3.903, 5.877, 21.579], [3.89, 3.891, 22.935], [5.873, 3.918, 24.288], [5.835, 5.873, 25.738], [3.9, 5.874, 27.14], [0.031, 0.03, 28.494], [1.985, 7.835, 29.882], [1.999, 1.962, 31.208], [0.015, 1.985, 32.573], [0.031, 3.889, 28.494], [1.989, 3.918, 29.876], [1.943, 5.873, 31.208], [0.015, 5.851, 32.574], [3.888, 7.808, 28.495], [5.851, 7.835, 29.884], [5.839, 1.962, 31.259], [3.904, 1.96, 32.607], [3.888, 3.946, 28.494], [5.846, 3.918, 29.877], [5.893, 5.872, 31.26], [3.903, 5.877, 32.608]]}, "superlattice_after_relaxing": {"cell_A": [[7.836, 0.0, 0.0], [0.0, 7.836, 0.0], [0.0, 0.0, 33.296]], "symbols": ["Si", "Si", "Si", "Si", "Si", "Si", "Si", "Si", "Si", "Si", "Si", "Si", "Si", "Si", "Si", "Si", "Si", "Si", "Si", "Sn", "Si", "Sn", "Si", "Sn", "Si", "Si", "Si", "Si", "Si", "Si", "Sn", "Si", "Si", "Si", "Si", "Si", "Si", "Si", "Si", "Si", "Si", "Si", "Si", "Sn", "Si", "Si", "Si", "Si", "Ge", "Si", "Si", "Ge", "Ge", "Si", "Ge", "Si", "Ge", "Si", "Si", "Si", "Si", "Si", "Ge", "Ge", "Si", "Ge", "Si", "Si", "Si", "Ge", "Ge", "Ge", "Si", "Ge", "Si", "Ge", "Si", "Ge", "Ge", "Si", "Ge", "Si", "Si", "Ge", "Ge", "Si", "Si", "Si", "Si", "Ge", "Si", "Si", "Si", "Ge", "Si", "Ge"], "positions_A": [[0.002, -0.065, 0.714], [1.943, 7.798, 2.071], [1.836, 1.982, 3.291], [0.061, 1.976, 4.8], [0.144, 7.816, 6.083], [1.906, 7.792, 7.652], [1.845, 1.958, 8.946], [0.035, 1.993, 10.468], [-0.01, 3.971, 0.689], [1.942, 3.943, 2.014], [1.975, 5.836, 3.438], [0.031, 5.849, 4.787], [0.036, 3.93, 6.191], [1.923, 3.953, 7.661], [1.928, 5.873, 9.092], [0.139, 5.868, 10.591], [3.926, 7.853, 0.765], [5.903, 7.81, 2.095], [6.008, 1.953, 3.398], [3.869, 1.974, 4.793], [3.766, 7.728, 6.233], [5.917, 0.066, 7.547], [6.009, 2.088, 9.042], [3.901, 1.986, 10.466], [3.936, 3.892, 0.742], [5.904, 3.931, 2.089], [5.87, 5.869, 3.489], [3.895, 5.839, 4.859], [3.901, 3.998, 6.34], [5.928, 3.868, 7.555], [5.88, 5.775, 9.209], [3.762, 5.864, 10.601], [0.024, 0.011, 11.851], [1.92, 7.835, 13.282], [1.856, 1.95, 14.596], [-0.018, 1.957, 15.979], [0.055, 3.927, 11.897], [1.922, 3.93, 13.34], [1.93, 5.895, 14.677], [-0.004, 5.887, 16.027], [3.891, 7.755, 11.975], [5.911, 7.802, 13.235], [5.976, 1.961, 14.522], [3.932, 1.953, 16.048], [3.865, 4.011, 12.02], [5.911, 3.963, 13.243], [5.901, 5.885, 14.662], [3.915, 5.89, 16.019], [0.009, 0.013, 17.404], [1.961, 7.817, 18.826], [1.995, 1.966, 20.139], [0.016, 1.988, 21.531], [0.031, 7.818, 22.95], [1.991, 0.005, 24.325], [1.944, 1.964, 25.704], [0.021, 1.959, 27.124], [0.014, 3.912, 17.391], [1.967, 3.941, 18.812], [1.913, 5.872, 20.182], [0.018, 5.85, 21.584], [0.031, 3.936, 22.95], [1.966, 3.913, 24.302], [2.004, 5.871, 25.697], [0.02, 5.875, 27.123], [3.903, 7.709, 17.503], [5.87, 7.812, 18.864], [5.837, 1.967, 20.209], [3.897, 1.962, 21.558], [3.884, 0.032, 22.933], [5.841, 0.005, 24.326], [5.892, 1.965, 25.768], [3.897, 1.965, 27.176], [3.899, 4.051, 17.478], [5.863, 3.946, 18.842], [5.916, 5.871, 20.261], [3.895, 5.876, 21.572], [3.885, 3.888, 22.934], [5.868, 3.913, 24.302], [5.833, 5.871, 25.761], [3.896, 5.868, 27.175], [0.039, 0.03, 28.533], [1.993, 7.836, 29.936], [2.001, 1.953, 31.291], [0.003, 1.947, 32.66], [0.038, 3.884, 28.539], [1.99, 3.912, 29.944], [1.953, 5.876, 31.272], [-0.001, 5.878, 32.606], [3.883, 7.809, 28.527], [5.846, 7.838, 29.91], [5.843, 1.948, 31.312], [3.922, 1.949, 32.685], [3.884, 3.941, 28.544], [5.849, 3.91, 29.925], [5.89, 5.88, 31.285], [3.927, 5.878, 32.671]]}, "run_times": ["r²SCAN+rVV10 relaxation of a strained layer in VASP, 2 runs (32 atoms): 1,142 to 1,886 s each on 16 vCPUs (AMD EPYC, Intel Xeon).", "r²SCAN and HSE06 levels of a strained layer in VASP, 2 runs (32 atoms): 821 to 1,821 s each on 16 vCPUs (AMD EPYC).", "r²SCAN levels of a strained layer, without and with spin–orbit coupling, in VASP, 2 runs (32 atoms): 302 to 638 s each on 16 vCPUs (Intel Xeon).", "r²SCAN relaxation of the superlattice in VASP (96 atoms): 710 s on 60 vCPUs (AMD EPYC)."]}